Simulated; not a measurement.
{"material": "amorphous SiO₂/largely crystalline HfO₂ with an oxide layer of 50% Nd and 50% U, at 3.6×10¹⁴ cations/cm²", "family": "thinner and thicker dipole layers between amorphous silica and largely crystalline hafnia", "design": {"dopant": "U", "codopant": "Nd", "share": 50, "cations": 4}, "added_cations_1e14_per_cm2": {"Nd": 1.81, "U": 1.81}, "method": "Learned potentials made this structure. NEP89 quenched the two films, and PET-MAD relaxed them, and then, with every mass set to 25 u, melted the middle of the stack at 5000 K, held it at 3200 K for 4.5 ps, cooled it to 1400 K in 9 ps and then to 100 K, and relaxed it. r²SCAN in our DFT code at 500 eV (PAW, Γ point, dipole correction) then relaxed it for up to 12 steps, towards 0.12 eV/Å. Atoms tagged 0 stayed where the potentials put them, and those tagged 2 moved as one body. The undoped stacks' and crystalline oxides' values were calculated beforehand in our DFT code, with the same PAW files. A threshold shift is the vacuum step of a blank, which is the same stack with a layer of HfO₂, less this stack's. The learned potential is poor for open 4f shells, so it melted La in place of Nd, and only the DFT relaxation tells the two apart. There Nd is trivalent, with its 4f electrons held in the core, so their levels are left out of the gap. The blank's layer has as many cations as this one. What HSE06 adds to the blank is taken from a blank with eight. No cell was tested for whether bonds still join the silica to the hafnia.", "check_against_measurements": "At this dose the method failed its check. With La, Al and Y, mean shifts from the blank were 0.165 V off, where predicting no shift gives 0.166, though the three came out in the measured order. From the stack with no layer, which wasn't the check's zero, they were 0.05 V off. The measured values were interpolated or scaled from other doses, and the other elements and quantities are unchecked at this one. No measured shift was compared for Nd. No measured shift was compared for U.", "limits": "There is no silicon channel, gate metal or fixed charge, and the layer was put at the interface by hand. The potentials have no explicit long-range electrostatics. PET-MAD's energies favour large dipoles more than r²SCAN's do, so it probably exaggerates differences between layers. The slab's free faces can set its gap. The melt's height is fixed by an assumed volume for each oxide, which the added thickness mostly repeats.", "note": "This is one small glass. Its step scatters from glass to glass by 0.6 to 1.2 V, depending on the layer, so only the mean of many is a prediction. A state's shares are as our DFT code divides it among the atoms, and another division would give other shares.", "caution": "Some of these results are doubtful; see the notes after them.", "zero_of_the_shifts": "The blank only adds HfO₂ to HfO₂, which should shift nothing, yet its vacuum step lies 0.21 ± 0.05 V from that of the stack with no layer, for an unknown cause. So the zero of these shifts is unsure by about that much, and those from the blank were mostly more negative than the measured ones.", "threshold_shift_of_all_cells_V": {"mean": -0.228, "standard_error": 0.063, "cells": 125, "mean_from_the_stack_with_no_layer": -0.016}, "r2SCAN": {"vacuum_step_hafnia_less_silica_eV": 0.137, "slab_gap_eV": 0.967, "highest_filled_state_shares": {"O": 0.95, "Si": 0.0, "Hf": 0.05, "Nd": 0.0, "U": 0.0}, "lowest_empty_state_shares": {"O": 0.1, "Si": 0.0, "Hf": 0.0, "Nd": 0.0, "U": 0.89}, "threshold_shift_V": -0.428, "largest_force_left_eV_per_angstrom": 0.998, "dopants": {"Nd": {"effective_coordination_number": 4.5, "oxygen_bond_angstrom": 2.375, "share_of_its_oxygens_on_Si": 0.3, "share_of_its_oxygens_on_Hf": 0.8}, "U": {"effective_coordination_number": 4.3, "oxygen_bond_angstrom": 1.998, "share_of_its_oxygens_on_Si": 0.44, "share_of_its_oxygens_on_Hf": 0.33}}, "Si_O_Si_bridges": 42, "oxygens_on_one_Si": 11, "O_O_bonds": 0}, "structure_from_the_learned_potentials": {"cell_angstrom": [10.5, 10.5, 28.0], "elements": "O O O O Si O O Si O Si O Si O O O O O Si Si O O Si Si Si O Si O O O Si O O O Si Si O O O Si O Si O O Si O Si O O Si O O O O O Si O O O O O O Si O Si Si O O O Si O O Si O O Hf O O O O O Hf O Hf Hf O O O Hf Hf O Hf Hf O O Hf Hf O O O O O O O O O Hf O O Hf Hf O O O O O O O Hf O O O Hf Hf Hf O Hf Hf O O O Hf O O O Hf O O O Hf O Hf O Hf O Nd O O U O O O O U O O O Nd", "tags": "1110101011001110101010100111111101010000011100000000000110011100111100011122121222121121222221111111221212212122121121211121112222122112211121221111111111111", "positions_angstrom": [[2.951, 5.205, 11.501], [8.038, 8.279, 9.683], [3.775, 5.985, 14.489], [5.884, 2.443, 5.441], [0.737, 1.755, 11.371], [0.564, 1.267, 5.356], [9.732, 1.833, 11.979], [8.22, 1.629, 8.241], [8.84, 5.91, 9.19], [4.03, 5.214, 10.301], [4.979, 0.571, 7.207], [3.121, 4.092, 7.624], [8.737, 9.29, 12.263], [8.712, 6.704, 11.695], [2.328, 6.41, 16.903], [8.508, 2.124, 5.202], [0.583, 0.816, 15.863], [9.2, 8.319, 5.819], [2.748, 7.795, 8.273], [8.0, 7.351, 5.212], [5.589, 1.175, 9.633], [5.835, 0.018, 8.46], [8.049, 8.187, 11.362], [1.862, 1.843, 8.719], [3.276, 1.653, 5.573], [5.207, 8.212, 10.509], [8.404, 2.035, 9.756], [4.927, 3.836, 10.312], [1.514, 3.083, 11.835], [1.46, 4.703, 11.923], [8.562, 4.148, 11.292], [3.181, 5.092, 8.9], [7.012, 6.582, 7.49], [9.246, 5.521, 10.718], [3.934, 6.487, 6.111], [2.644, 8.084, 9.756], [9.583, 1.3, 7.438], [5.411, 6.386, 5.417], [4.66, 1.943, 6.391], [0.157, 7.94, 5.169], [6.974, 6.236, 5.888], [1.502, 0.427, 11.888], [3.15, 1.937, 9.692], [8.43, 2.531, 11.276], [1.915, 0.639, 7.627], [9.534, 1.0, 5.835], [1.792, 3.168, 7.756], [2.84, 7.321, 5.252], [8.152, 7.243, 8.45], [7.395, 0.229, 8.053], [2.162, 9.77, 5.366], [4.149, 7.168, 7.553], [7.429, 4.682, 5.57], [3.195, 5.057, 6.336], [1.643, 8.293, 5.749], [4.556, 1.892, 11.983], [4.876, 6.606, 10.297], [9.048, 9.944, 5.567], [7.467, 2.858, 7.483], [0.354, 5.292, 10.874], [5.909, 2.934, 14.212], [4.594, 2.218, 10.385], [4.41, 3.12, 7.48], [1.981, 0.748, 5.982], [5.848, 1.842, 13.024], [0.634, 1.714, 9.746], [5.47, 9.05, 9.071], [2.123, 2.976, 17.219], [7.337, 3.072, 5.875], [9.196, 7.953, 7.421], [1.437, 8.235, 7.346], [1.792, 10.258, 15.724], [8.445, 1.882, 14.95], [0.393, 8.51, 19.147], [2.153, 0.456, 22.403], [0.401, 6.855, 22.827], [3.243, 0.5, 15.741], [2.156, 9.703, 20.819], [5.642, 1.04, 16.572], [5.654, 9.71, 20.815], [9.152, 0.458, 22.401], [5.654, 7.183, 21.016], [9.182, 9.954, 18.653], [5.653, 0.46, 22.399], [9.439, 8.861, 16.947], [7.243, 9.489, 15.628], [5.653, 1.933, 21.009], [5.307, 9.953, 15.383], [7.404, 8.297, 21.299], [7.404, 4.415, 22.772], [5.653, 5.71, 22.404], [0.405, 3.043, 21.301], [3.904, 4.414, 22.775], [8.959, 6.423, 17.62], [7.382, 7.821, 16.934], [6.887, 2.548, 15.943], [5.245, 8.327, 16.587], [6.043, 6.333, 17.917], [1.081, 5.095, 13.449], [1.842, 9.067, 16.872], [0.403, 4.413, 22.772], [9.154, 7.178, 21.006], [10.139, 3.962, 16.814], [7.406, 6.857, 22.826], [7.621, 8.698, 18.907], [7.404, 3.047, 21.298], [2.153, 7.176, 21.013], [2.022, 7.611, 12.716], [3.902, 8.295, 21.303], [0.309, 7.33, 17.494], [7.404, 9.665, 22.774], [0.402, 9.662, 22.769], [7.438, 3.646, 19.202], [2.153, 1.926, 21.011], [0.325, 6.956, 15.306], [3.652, 0.542, 18.589], [3.901, 6.856, 22.831], [9.162, 4.602, 18.492], [9.154, 1.929, 21.011], [7.78, 6.828, 15.26], [3.932, 3.128, 19.165], [2.101, 4.449, 18.679], [3.903, 3.046, 21.301], [4.123, 7.134, 17.726], [3.912, 8.812, 14.157], [0.073, 2.063, 17.371], [2.153, 5.706, 22.404], [5.653, 4.461, 20.817], [3.903, 1.606, 22.827], [3.905, 9.664, 22.776], [3.894, 1.991, 17.343], [7.402, 1.607, 22.824], [9.151, 9.706, 20.816], [8.768, 1.216, 17.768], [5.656, 4.48, 18.642], [9.154, 4.455, 20.815], [0.403, 1.604, 22.83], [1.37, 9.537, 14.326], [2.194, 9.853, 18.821], [0.305, 3.239, 19.171], [9.153, 5.709, 22.398], [7.674, 4.201, 16.709], [0.404, 8.292, 21.298], [2.156, 4.455, 20.82], [9.029, 10.267, 14.4], [4.214, 9.24, 11.309], [0.554, 5.758, 18.773], [2.121, 6.631, 14.641], [5.171, 3.515, 16.97], [7.14, 2.041, 12.057], [0.599, 0.553, 18.671], [5.81, 0.36, 13.654], [2.777, 9.481, 12.689], [3.603, 8.332, 19.14], [3.814, 5.538, 18.883], [6.433, 8.173, 11.556], [8.969, 5.128, 14.993]]}, "structure_after_r2SCAN": {"cell_angstrom": [10.5, 10.5, 28.0], "elements": "O O O O Si O O Si O Si O Si O O O O O Si Si O O Si Si Si O Si O O O Si O O O Si Si O O O Si O Si O O Si O Si O O Si O O O O O Si O O O O O O Si O Si Si O O O Si O O Si O O Hf O O O O O Hf O Hf Hf O O O Hf Hf O Hf Hf O O Hf Hf O O O O O O O O O Hf O O Hf Hf O O O O O O O Hf O O O Hf Hf Hf O Hf Hf O O O Hf O O O Hf O O O Hf O Hf O Hf O Nd O O U O O O O U O O O Nd", "tags": "1110101011001110101010100111111101010000011100000000000110011100111100011122121222121121222221111111221212212122121121211121112222122112211121221111111111111", "positions_angstrom": [[2.878, 5.207, 11.43], [8.081, 8.263, 9.699], [3.46, 6.032, 14.237], [5.884, 2.443, 5.441], [0.748, 1.754, 11.368], [0.564, 1.267, 5.356], [9.728, 1.705, 11.986], [8.22, 1.629, 8.241], [8.737, 5.857, 9.189], [3.985, 5.261, 10.255], [4.979, 0.571, 7.207], [3.121, 4.092, 7.624], [8.748, 9.23, 12.29], [8.62, 6.618, 11.703], [2.155, 6.898, 16.506], [8.508, 2.124, 5.202], [0.471, 0.997, 15.474], [9.2, 8.319, 5.819], [2.738, 7.766, 8.264], [8.0, 7.351, 5.212], [5.585, 1.204, 9.618], [5.835, 0.018, 8.46], [8.036, 8.15, 11.377], [1.862, 1.843, 8.719], [3.276, 1.653, 5.573], [5.189, 8.218, 10.464], [8.388, 2.011, 9.766], [4.939, 3.925, 10.155], [1.434, 3.114, 11.866], [1.372, 4.731, 11.832], [8.514, 4.049, 11.352], [3.127, 5.125, 8.866], [7.012, 6.582, 7.49], [9.154, 5.445, 10.706], [3.934, 6.487, 6.111], [2.637, 7.995, 9.751], [9.583, 1.3, 7.438], [5.411, 6.386, 5.417], [4.66, 1.943, 6.391], [0.157, 7.94, 5.169], [6.974, 6.236, 5.888], [1.633, 0.502, 11.86], [3.15, 1.981, 9.678], [8.408, 2.416, 11.313], [1.915, 0.639, 7.627], [9.534, 1.0, 5.835], [1.792, 3.168, 7.756], [2.84, 7.321, 5.252], [8.152, 7.243, 8.45], [7.395, 0.229, 8.053], [2.162, 9.77, 5.366], [4.149, 7.168, 7.553], [7.429, 4.682, 5.57], [3.195, 5.057, 6.336], [1.643, 8.293, 5.749], [4.579, 2.168, 11.904], [4.87, 6.619, 10.274], [9.048, 9.944, 5.567], [7.467, 2.858, 7.483], [0.265, 5.223, 10.737], [6.09, 2.52, 14.321], [4.61, 2.319, 10.294], [4.41, 3.12, 7.48], [1.981, 0.748, 5.982], [5.748, 1.74, 12.962], [0.632, 1.724, 9.744], [5.497, 9.038, 9.024], [1.858, 3.036, 16.925], [7.337, 3.072, 5.875], [9.196, 7.953, 7.421], [1.437, 8.235, 7.346], [1.668, 10.43, 15.496], [8.805, 2.255, 15.178], [0.053, 8.808, 18.892], [1.804, 0.692, 22.15], [0.051, 7.091, 22.574], [3.117, 0.663, 15.414], [1.807, 9.939, 20.566], [5.49, 1.107, 16.616], [5.305, 9.946, 20.562], [8.803, 0.694, 22.148], [5.304, 7.419, 20.763], [8.877, 10.208, 18.413], [5.304, 0.696, 22.146], [9.201, 9.139, 16.643], [7.131, 9.804, 15.251], [5.304, 2.169, 20.756], [5.209, 10.148, 15.339], [7.055, 8.533, 21.046], [7.055, 4.651, 22.519], [5.304, 5.946, 22.151], [0.056, 3.279, 21.048], [3.555, 4.65, 22.522], [8.746, 6.712, 17.498], [7.217, 7.965, 16.69], [7.036, 2.504, 16.23], [5.159, 8.578, 16.474], [5.815, 6.53, 17.724], [0.879, 5.261, 13.28], [1.606, 9.356, 16.708], [0.054, 4.649, 22.519], [8.805, 7.414, 20.753], [10.163, 4.4, 16.557], [7.057, 7.093, 22.573], [7.35, 8.958, 18.614], [7.055, 3.283, 21.045], [1.804, 7.412, 20.76], [2.184, 7.946, 12.453], [3.553, 8.531, 21.05], [0.103, 7.589, 17.252], [7.054, 9.901, 22.521], [0.053, 9.898, 22.516], [7.122, 3.853, 18.958], [1.804, 2.162, 20.758], [0.052, 7.136, 15.069], [3.334, 0.793, 18.352], [3.552, 7.092, 22.578], [8.911, 4.848, 18.287], [8.805, 2.165, 20.758], [7.542, 6.929, 15.072], [3.607, 3.353, 18.888], [1.746, 4.517, 18.42], [3.554, 3.282, 21.048], [3.895, 7.41, 17.535], [3.778, 8.754, 14.255], [-0.28, 2.349, 16.801], [1.804, 5.942, 22.151], [5.304, 4.697, 20.564], [3.554, 1.842, 22.574], [3.556, 9.9, 22.523], [3.714, 2.196, 17.112], [7.053, 1.843, 22.571], [8.802, 9.942, 20.563], [8.316, 1.499, 17.531], [5.344, 4.72, 18.444], [8.805, 4.691, 20.562], [0.054, 1.84, 22.577], [1.271, 9.558, 14.171], [1.823, 10.186, 18.602], [-0.066, 3.447, 18.855], [8.804, 5.945, 22.145], [7.696, 4.351, 16.6], [0.055, 8.528, 21.045], [1.806, 4.691, 20.567], [9.11, 10.358, 14.297], [4.183, 9.283, 11.172], [0.43, 6.034, 18.488], [1.891, 6.885, 14.384], [5.176, 3.586, 16.811], [7.163, 1.795, 12.112], [0.238, 0.854, 18.19], [5.158, 0.253, 13.328], [3.004, 9.702, 12.756], [3.247, 8.588, 18.893], [3.444, 5.716, 18.439], [6.412, 8.202, 11.516], [8.882, 5.248, 14.799]]}, "notes_on_the_results": {"known_limit": "Where our DFT code holds a lanthanide's 4f shell in the core, it uses pslibrary's PAW files with an added f projector. That projector was set by agreement with VASP, so a repeat in VASP isn't wholly independent. "}, "run_times": ["melt and quench of 2 cells with the learned potential PET-MAD, 64 runs (157 atoms): 1,991 to 5,179 s each on 4 vCPUs (AMD EPYC, Intel Xeon).", "r²SCAN relaxation in our DFT code, 126 runs (157 atoms): 367 to 2,082 s each on 16 vCPUs (AMD EPYC, Intel Xeon).", "HSE06 single point in our DFT code, 4 runs (157 atoms): 545 to 947 s each on 16 vCPUs (AMD EPYC)."]}